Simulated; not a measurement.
{"formula": "PdSn3", "space_group": "Cmcm", "property": "relaxed structure and formation energy", "method": {"name": "r²SCAN", "program": "dft", "known_error": "On alloys and other crystals with few anions or none in our tests, it missed measured formation enthalpies by 0.05 eV per atom and volumes by 1.5% on average. Its competing phases and elements may have used any of our builds. Put on one zero, their energies agreed within 0.13 meV per atom in nine of ten, but about one magnetic run in fifty ended in another state."}, "notes": ["A learned potential took the relaxation's first steps, and DFT finished it. No distortion of lower symmetry was looked for, except any that an order of spins or orbitals brings, so the crystal may be unstable against one.", "The values with spin–orbit coupling rest on a further run, with no atom moved. All the others leave it out.", "The hull is built from a list of measured and predicted phases of these elements, in the same method. Most of those were relaxed by a learned potential and then loosely by DFT, which in a few left the potential's cell as it was.", "In our tests the cohesive energies of 22 transition metals missed by 0.4 eV per atom on average, and a compound carries its elements' errors in proportion.", "The states at the Fermi level are averaged over about 0.1 eV.", "A label such as Sn1 counts that element's sites, in the structure's order.", "The formation energy is relative to fcc Pd (ferromagnetic in r²SCAN, unlike the real metal; the moments lower that metal by about 10 meV per Pd atom) and grey Sn.", "r²SCAN puts grey tin, the reference for Sn, about 0.1 eV per atom too far below white tin, the metal (against the real difference in Mehl et al., arXiv:2010.07168). So a metal's formation energy can be about 0.1 eV too high for each Sn atom, as our fit to measured intermetallics also finds, with a wide scatter. That changes its energy above the hull only where elemental Sn is a competing phase."], "values": {"formation_energy_eV_per_atom": -0.097, "energy_above_hull_meV_per_atom": 156, "cohesive_energy_eV_per_atom": 3.57, "band_gap_eV": 0.0, "states_at_fermi_level_per_eV_per_atom": 0.43, "unenhanced_sommerfeld_coefficient_mJ_per_K2_per_mol_of_atoms": 1.02, "density_g_per_cm3": 8.23, "volume_Å3_per_atom": 23.33, "magnetic_order": "none", "formation_energy_with_spin_orbit_eV_per_atom": -0.09, "band_gap_with_spin_orbit_eV": 0.0, "states_at_fermi_level_with_spin_orbit_per_eV_per_atom": 0.44, "dimensions_of_bonding": 3, "is_polar": false, "nearest_neighbours_Å": {"Pd–Sn": 2.85}, "neighbours": {"Pd": "9 Sn at 2.85 to 3.21 Å [tricapped trigonal prism]", "Sn1": "3 Pd (2 at 2.90 and 1 at 3.21 Å) and 10 Sn (4 at 3.34, 2 at 3.42 and 4 at 3.56 Å)", "Sn2": "3 Pd (1 at 2.85 and 2 at 2.88 Å) and 9 Sn at 3.06 to 3.56 Å"}, "lowest_mixture_of_other_formulas": [{"formula": "PdSn2", "space_group": "Fm-3m", "share_of_atoms": 0.75, "formation_energy_eV_per_atom": -0.338, "structure_is_by_analogy": true}, {"formula": "Sn", "share_of_atoms": 0.25}], "energy_above_that_mixture_meV_per_atom": 156}, "measured": ["Measured on Sn3Pd (Cmce): volume 22.60 Å³/atom (diffraction).", "Measured on Sn3Pd (Cmce): volume 22.45 Å³/atom (diffraction)."], "structure": {"cell": {"a": 4.173, "b": 10.446, "c": 8.564}, "sites": [["Pd", "4c", 0, 0.2302, 0.25], ["Sn", "4c", 0, 0.9228, 0.25], ["Sn", "8f", 0, 0.3583, 0.5443]], "relaxed_in": "r²SCAN", "before_relaxation": {"source": "a calculated one from the Alexandria database", "space_group": "Cmcm", "cell": {"a": 4.193, "b": 10.424, "c": 8.66}, "sites": [["Pd", "4c", 0, 0.2397, 0.25], ["Sn", "4c", 0, 0.936, 0.25], ["Sn", "8f", 0, 0.3579, 0.5486]]}}, "notes_on_the_results": {"notes": ["Another structure of this formula, a measured one (COD 1536193) in space group Cmce, lies 106 meV per atom below the crystal. That structure has a formation energy of −0.203 eV per atom and 23.0 Å³ per atom, and is listed with 16 atoms in its primitive cell. On its own mesh of k-points, that structure's gap is zero in r²SCAN.", "The PdSn₂ in the mixture lies 7 meV per atom below a measured form, which is in space group I4_1/acd (COD 1536200).", "No lower state came from starting with parallel or opposed spins."]}, "run_times": {"relaxation_and_ground_state": ["The learned potential PET-MAD, first guess at the structure, which DFT may not use (8 atoms): 17 s on 4 vCPUs (Intel Xeon).", "r²SCAN single point, 7 runs (8 atoms): from 7 s (300 k-points, light settings) to 24 s (240 k-points, spin-polarised, light settings) on 4 vCPUs, summing to 1.8 min.", "r²SCAN single point, 4 runs (16 atoms, spin-polarised, light settings): from 8 s (120 k-points) to 21 s (150 k-points) on 16 vCPUs, summing to 52 s.", "r²SCAN relaxation, 2 runs (8 atoms, 8 steps): 8 s (240 k-points) and 22 s (480 k-points) on 16 vCPUs.", "r²SCAN single point with band energies (8 atoms, 240 k-points, bands at 204 k-points): 16 s on 16 vCPUs (Intel Xeon).", "r²SCAN single point with density of states (8 atoms, 108 k-points, 864-point k-mesh for the density of states): 13 s on 4 vCPUs (AMD EPYC).", "r²SCAN+SOC single point with density of states (8 atoms, 108 k-points, 864-point k-mesh for the density of states): 30 s on 16 vCPUs (Intel Xeon).", "Together these used 43 vCPU-minutes."]}}